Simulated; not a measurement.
{"formula": "Co4Al5Si", "space_group": "C2/m", "property": "plasma frequency and Fermi velocity", "method": {"name": "r²SCAN", "program": "The DFT code and BoltzTraP2 26.3.1", "known_error": "In our tests on 28 metals, its plasma frequencies missed the measured ones by 13% in the median and were mostly too high, most of all in the magnets Fe and FeSn, at 1.7 and 2.6 times the measured."}, "notes": ["BoltzTraP2 interpolated the bands from 1214 irreducible k-points. The sums over the Fermi surface are at 300 K, without spin–orbit coupling. The plasma frequency is Drude's, unscreened. All electrons are taken to have one mean free path λ, which isn't calculated. Correlations that make electrons heavier are left out.", "The remaining notes are on the crystal's structure and ground state.", "r²SCAN puts the magnetic metals Cr, Fe and Co too low in energy beside many of their compounds, so one that has been made can seem unstable, most of all where that element is among its competing phases."], "structure": {"cell": {"a": 12.007, "b": 3.962, "c": 5.465, "beta": 91.25}, "sites": [["Co", "4i", 0.1573, 0, 0.7424], ["Co", "4i", 0.4919, 0, 0.2601], ["Al", "2a", 0, 0, 0], ["Al", "4i", 0.3268, 0, 0.5116], ["Al", "4i", 0.3281, 0, 0.9941], ["Si", "2c", 0, 0, 0.5]], "relaxed_in": "r²SCAN", "starting_structure": "a calculated one from the Alexandria database"}, "values": {"plasma_frequency_eV": 4.21, "rms_fermi_velocity_1e5_m_per_s": 4.04, "resistivity_times_mean_free_path_1e-16_ohm_m2": 12.2, "lowest_plasma_frequency_eV": 3.63, "highest_plasma_frequency_eV": 5.04, "resistivity_times_mean_free_path_along_best_axis_1e-16_ohm_m2": 8.43, "resistivity_times_mean_free_path_along_worst_axis_1e-16_ohm_m2": 16.7}, "ground_state": {"method": "r²SCAN", "program": "dft", "energy_above_hull_meV_per_atom": 99, "magnetic_order": "none"}, "notes_on_the_results": {"notes": ["The plasma frequency is 5.04 eV along b, 3.83 at 17° from c and 3.63 at 17° from the normal to the bc plane, with a root mean square of 4.21. On their own k-mesh, these sums have 0.54 states per eV and atom at the Fermi level.", "The resistivity times λ is 8.43 × 10⁻¹⁶ Ω m² along b, 14.8 at 12° from c and 16.7 at 12° from the normal to the bc plane, with a harmonic mean of 12.2."]}, "run_times": {"this_property": ["r²SCAN single point with band energies, 5 runs (10 atoms, 360 k-points): from 8 s (bands at 164 k-points) to 17 s (bands at 1,214 k-points) on 16 vCPUs (AMD EPYC), summing to 58 s.", "BoltzTraP2, band interpolation and Boltzmann transport, 3 runs (10 atoms, 6 bands): from 3 s (164 irreducible k-points) to 8 s (1,214 irreducible k-points) on 4 vCPUs (AMD EPYC), summing to 15 s.", "Together these used 16 vCPU-minutes."]}}